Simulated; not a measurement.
{"material": "amorphous SiO₂/largely crystalline HfO₂ with an oxide layer of 75% Nb and 25% Th", "family": "dipole layers between amorphous silica and largely crystalline hafnia", "design": {"dopant": "Nb", "codopant": "Th", "share": 25}, "added_cations_1e14_per_cm2": {"Nb": 5.44, "Th": 1.81}, "method": "Learned potentials made this structure. NEP89 quenched the two films, and PET-MAD relaxed them, and then, with every mass set to 25 u, melted the middle of the stack at 5000 K, held it at 3200 K for 4.5 ps, cooled it to 1400 K in 9 ps and then to 100 K, and relaxed it. r²SCAN at 500 eV (PAW, Γ point, dipole correction) then relaxed it for up to 12 steps, towards 0.12 eV/Å. Atoms tagged 0 stayed where the potentials put them, and those tagged 2 moved as one body. The undoped stacks' and crystalline oxides' values were calculated beforehand in the DFT code, with the same PAW files. A threshold shift is the vacuum step of a blank, which is the same stack with a layer of HfO₂, less this stack's.", "check_against_measurements": "This method missed its check: for six elements, differences between mean shifts were 0.32 V off, where 0.25 was allowed and predicting no change gives 0.44. That supports a large change's direction, and not its size. The other quantities are unchecked. No measured shift was compared for Nb. No measured shift was compared for Th.", "limits": "There is no silicon channel, gate metal or fixed charge, and the layer was put at the interface by hand. The potentials have no explicit long-range electrostatics. PET-MAD's energies favour large dipoles more than r²SCAN's do, so it probably exaggerates differences between layers. The slab's free faces can set its gap. The melt's height is fixed by an assumed volume for each oxide, which the added thickness mostly repeats.", "note": "This is one small glass. Its step scatters from glass to glass by 0.6 to 1.2 V, depending on the layer, so only the mean of many is a prediction. A state's shares are as the DFT code divides it among the atoms, and another division would give other shares.", "zero_of_the_shifts": "The blank only adds HfO₂ to HfO₂, which should shift nothing, yet its vacuum step lies 0.26 ± 0.05 V from that of the stack with no layer, for an unknown cause. So the zero of these shifts is unsure by about that much, and those from the blank were mostly more negative than the measured ones. This layer's mean shift is negative from the blank and positive from the stack with no layer, so the calculation doesn't show which way it moves a threshold.", "threshold_shift_of_all_cells_V": {"mean": -0.131, "standard_error": 0.058, "cells": 126, "mean_from_the_stack_with_no_layer": 0.15}, "r2SCAN": {"vacuum_step_hafnia_less_silica_eV": -1.395, "slab_gap_eV": 3.329, "highest_filled_state_shares": {"O": 0.95, "Si": 0.0, "Hf": 0.03, "Nb": 0.02, "Th": 0.0}, "lowest_empty_state_shares": {"O": 0.32, "Si": 0.0, "Hf": 0.03, "Nb": 0.65, "Th": 0.01}, "threshold_shift_V": -0.434, "largest_force_left_eV_per_angstrom": 0.083, "dopants": {"Nb": {"effective_coordination_number": 4.56, "oxygen_bond_angstrom": 1.914, "share_of_its_oxygens_on_Si": 0.17, "share_of_its_oxygens_on_Hf": 0.57}, "Th": {"effective_coordination_number": 6.1, "oxygen_bond_angstrom": 2.349, "share_of_its_oxygens_on_Si": 0.21, "share_of_its_oxygens_on_Hf": 0.71}}, "Si_O_Si_bridges": 44, "oxygens_on_one_Si": 8, "O_O_bonds": 0}, "structure_from_the_learned_potentials": {"cell_angstrom": [10.5, 10.5, 30.0], "elements": "O O Si O O Si O O O O Si Si O Si O O Si Si Si O Si O O O Si Si O O O O Si Si O O O O Si O O O O O Si O Si Si O Si O O O O Si O O O O O O O O Si O Si Si Si O O Si O O O O O Hf O O O O O O Hf Hf Hf Hf O Hf Hf O O O O O O O Hf O Hf O O O O O O Hf O Hf Hf O O Hf O Hf O O O O O Hf Hf Hf O O Hf O O O Hf O O O Hf Hf O O Hf O O O O Hf Hf O O Nb O O O O Nb O O Nb O Nb O Th Nb O O O O O O O O O O Nb O Th", "tags": "100111001101111001110010100101000110100000010100001100010110011111110101211221212111122111112222212112211222112221221111111122221112212212112222111111111111111111111111111", "positions_angstrom": [[9.107, 8.242, 12.006], [4.109, 6.675, 7.472], [1.584, 4.051, 7.995], [9.577, 0.367, 11.481], [5.426, 6.763, 11.172], [0.966, 4.216, 11.108], [2.352, 7.379, 5.718], [8.678, 5.124, 7.612], [4.643, 4.349, 10.908], [8.779, 3.356, 9.671], [1.629, 8.667, 6.439], [5.463, 7.276, 12.727], [2.495, 8.568, 10.785], [1.52, 9.127, 9.553], [6.935, 7.057, 13.307], [1.655, 8.47, 8.065], [7.398, 9.168, 8.528], [3.674, 9.439, 11.547], [9.764, 1.828, 12.107], [0.426, 2.67, 11.382], [3.836, 0.393, 6.296], [2.869, 3.189, 7.527], [4.771, 8.732, 12.492], [0.127, 3.354, 7.83], [2.076, 3.791, 13.634], [7.943, 5.652, 6.248], [7.91, 9.407, 5.428], [10.486, 8.976, 9.944], [6.96, 10.434, 7.608], [4.402, 10.222, 10.316], [5.672, 6.67, 7.891], [6.789, 10.482, 5.987], [5.194, 10.15, 5.746], [1.936, 0.204, 9.442], [3.028, 0.077, 12.538], [5.534, 3.272, 6.653], [9.254, 9.387, 10.904], [0.074, 8.82, 5.951], [6.182, 8.06, 8.587], [6.534, 6.389, 6.56], [7.602, 4.289, 5.375], [2.514, 9.981, 6.045], [3.943, 3.288, 6.297], [3.639, 2.175, 9.996], [9.007, 8.393, 6.154], [3.746, 1.291, 13.337], [3.984, 0.674, 7.902], [2.973, 6.073, 6.466], [8.116, 2.613, 7.278], [3.692, 1.853, 5.543], [10.345, 5.297, 11.548], [1.588, 4.35, 9.614], [9.042, 3.619, 8.126], [3.614, 4.779, 5.643], [7.008, 1.477, 5.342], [2.601, 2.284, 13.89], [8.846, 6.849, 5.601], [2.267, 4.321, 12.132], [7.219, 4.853, 11.147], [8.65, 8.45, 7.752], [5.913, 5.393, 8.859], [3.475, 0.699, 9.394], [8.355, 2.66, 12.097], [7.66, 3.306, 10.809], [4.817, 2.756, 10.907], [5.794, 5.378, 10.488], [6.944, 5.818, 17.264], [6.334, 2.497, 10.346], [7.038, 2.917, 6.112], [7.896, 9.553, 10.002], [1.665, 5.462, 7.217], [4.738, 2.142, 12.385], [0.339, 5.996, 24.651], [3.118, 3.28, 18.822], [2.575, 4.074, 20.541], [7.979, 7.737, 22.642], [5.259, 0.742, 22.838], [1.342, 2.398, 20.818], [8.024, 2.485, 24.597], [3.915, 9.565, 20.966], [0.334, 2.496, 24.656], [5.032, 2.47, 19.222], [2.814, 7.82, 20.508], [10.148, 6.15, 19.236], [0.562, 4.674, 15.915], [0.332, 9.498, 24.658], [6.731, 4.236, 24.224], [7.699, 7.916, 20.498], [9.186, 9.471, 20.998], [3.934, 2.414, 21.017], [5.612, 4.369, 19.2], [2.722, 8.314, 15.092], [7.979, 4.234, 22.639], [8.024, 9.482, 24.603], [5.258, 4.241, 22.834], [1.481, 7.747, 24.228], [0.009, 0.744, 22.84], [2.492, 0.785, 20.548], [2.729, 7.753, 22.642], [6.505, 6.242, 20.498], [9.223, 0.48, 19.004], [7.979, 0.733, 22.644], [5.258, 7.745, 22.836], [9.089, 2.438, 20.971], [5.54, 6.348, 18.531], [0.007, 7.746, 22.842], [4.143, 2.492, 23.123], [6.73, 7.737, 24.227], [9.018, 5.968, 20.888], [3.753, 0.659, 18.935], [1.479, 0.746, 24.232], [8.028, 5.981, 24.597], [9.394, 2.491, 23.126], [6.499, 2.519, 20.806], [5.582, 2.49, 24.651], [2.775, 9.498, 24.602], [6.405, 0.941, 18.905], [9.151, 7.959, 19.014], [7.327, 4.343, 20.586], [5.283, 9.627, 19.085], [7.98, 4.265, 16.804], [1.338, 9.596, 20.578], [6.596, 9.626, 20.725], [7.74, 0.861, 20.52], [2.73, 4.244, 22.638], [2.78, 5.996, 24.592], [2.777, 2.5, 24.6], [9.396, 5.99, 23.125], [8.254, 3.871, 18.899], [4.057, 7.895, 18.947], [3.521, 5.943, 20.898], [9.392, 9.493, 23.129], [6.728, 0.736, 24.229], [2.23, 0.215, 16.202], [5.586, 5.99, 24.648], [4.147, 5.993, 23.12], [6.579, 8.087, 18.742], [0.008, 4.241, 22.84], [0.816, 4.663, 19.858], [6.748, 2.757, 16.322], [1.484, 4.244, 24.226], [4.142, 9.494, 23.127], [5.581, 9.49, 24.655], [2.73, 0.75, 22.645], [5.813, 1.042, 16.041], [4.72, 0.81, 14.535], [9.985, 1.609, 13.7], [10.237, 10.082, 15.569], [1.402, 3.016, 16.826], [9.253, 1.082, 15.319], [1.264, 0.845, 18.704], [5.458, 10.03, 17.001], [2.566, 1.548, 17.301], [4.348, 6.291, 16.785], [3.349, 6.496, 15.331], [9.397, 2.412, 16.624], [10.318, 2.691, 19.015], [10.414, 9.485, 19.29], [9.967, 4.988, 17.594], [0.527, 4.009, 14.025], [0.637, 8.827, 17.623], [10.368, 7.633, 14.608], [7.529, 0.462, 15.178], [9.042, 5.005, 15.221], [4.443, 6.537, 13.779], [2.738, 4.693, 14.849], [4.415, 2.086, 16.999], [1.483, 6.467, 16.242], [0.964, 8.543, 15.77], [1.126, 7.322, 19.649], [9.058, 6.35, 13.109]]}, "structure_after_r2SCAN": {"cell_angstrom": [10.5, 10.5, 30.0], "elements": "O O Si O O Si O O O O Si Si O Si O O Si Si Si O Si O O O Si Si O O O O Si Si O O O O Si O O O O O Si O Si Si O Si O O O O Si O O O O O O O O Si O Si Si Si O O Si O O O O O Hf O O O O O O Hf Hf Hf Hf O Hf Hf O O O O O O O Hf O Hf O O O O O O Hf O Hf Hf O O Hf O Hf O O O O O Hf Hf Hf O O Hf O O O Hf O O O Hf Hf O O Hf O O O O Hf Hf O O Nb O O O O Nb O O Nb O Nb O Th Nb O O O O O O O O O O Nb O Th", "tags": "100111001101111001110010100101000110100000010100001100010110011111110101211221212111122111112222212112211222112221221111111122221112212212112222111111111111111111111111111", "positions_angstrom": [[9.066, 8.234, 12.001], [4.109, 6.675, 7.472], [1.584, 4.051, 7.995], [9.56, 0.363, 11.482], [5.37, 6.736, 11.173], [0.914, 4.213, 11.105], [2.352, 7.379, 5.718], [8.678, 5.124, 7.612], [4.619, 4.32, 10.898], [8.752, 3.359, 9.669], [1.629, 8.667, 6.439], [5.395, 7.228, 12.736], [2.487, 8.526, 10.768], [1.509, 9.11, 9.557], [6.874, 7.013, 13.307], [1.655, 8.47, 8.065], [7.398, 9.168, 8.528], [3.655, 9.402, 11.537], [9.73, 1.809, 12.147], [0.389, 2.662, 11.421], [3.836, 0.393, 6.296], [2.869, 3.189, 7.527], [4.728, 8.697, 12.508], [0.127, 3.354, 7.83], [1.954, 3.758, 13.622], [7.943, 5.652, 6.248], [7.91, 9.407, 5.428], [10.478, 8.972, 9.954], [6.96, 10.434, 7.608], [4.401, 10.181, 10.311], [5.672, 6.67, 7.891], [6.789, 10.482, 5.987], [5.194, 10.15, 5.746], [1.936, 0.184, 9.449], [2.984, 0.047, 12.498], [5.534, 3.272, 6.653], [9.239, 9.382, 10.907], [0.074, 8.82, 5.951], [6.182, 8.06, 8.587], [6.534, 6.389, 6.56], [7.602, 4.289, 5.375], [2.514, 9.981, 6.045], [3.943, 3.288, 6.297], [3.631, 2.141, 10.004], [9.007, 8.393, 6.154], [3.646, 1.275, 13.317], [3.984, 0.674, 7.902], [2.973, 6.073, 6.466], [8.116, 2.613, 7.278], [3.692, 1.853, 5.543], [10.279, 5.287, 11.518], [1.566, 4.334, 9.619], [9.042, 3.619, 8.126], [3.614, 4.779, 5.643], [7.008, 1.477, 5.342], [2.445, 2.23, 13.816], [8.846, 6.849, 5.601], [2.198, 4.334, 12.144], [7.182, 4.835, 11.155], [8.65, 8.45, 7.752], [5.913, 5.393, 8.859], [3.477, 0.668, 9.397], [8.33, 2.654, 12.108], [7.64, 3.294, 10.814], [4.795, 2.729, 10.924], [5.762, 5.361, 10.486], [6.744, 5.708, 17.32], [6.317, 2.464, 10.379], [7.038, 2.917, 6.112], [7.889, 9.557, 9.999], [1.665, 5.462, 7.217], [4.676, 2.134, 12.411], [-0.046, 5.822, 24.699], [2.766, 3.097, 18.864], [2.231, 3.893, 20.596], [7.594, 7.563, 22.69], [4.874, 0.568, 22.886], [1.005, 2.198, 20.863], [7.638, 2.311, 24.645], [3.542, 9.393, 21.014], [-0.051, 2.322, 24.704], [4.725, 2.318, 19.259], [2.479, 7.629, 20.54], [9.797, 5.933, 19.296], [0.404, 4.588, 15.918], [-0.053, 9.324, 24.706], [6.346, 4.062, 24.272], [7.358, 7.751, 20.544], [8.818, 9.308, 21.048], [3.596, 2.246, 21.058], [5.339, 4.201, 19.185], [2.592, 8.232, 15.08], [7.594, 4.06, 22.687], [7.638, 9.308, 24.651], [4.873, 4.068, 22.882], [1.096, 7.573, 24.276], [-0.376, 0.57, 22.888], [2.18, 0.602, 20.576], [2.344, 7.579, 22.69], [6.163, 6.08, 20.528], [8.931, 0.3, 19.046], [7.594, 0.559, 22.692], [4.873, 7.571, 22.884], [8.736, 2.267, 20.991], [5.277, 6.191, 18.53], [-0.378, 7.572, 22.89], [3.758, 2.318, 23.171], [6.345, 7.563, 24.275], [8.667, 5.821, 20.969], [3.463, 0.492, 18.968], [1.094, 0.572, 24.28], [7.643, 5.807, 24.645], [9.009, 2.317, 23.174], [6.174, 2.371, 20.83], [5.197, 2.316, 24.699], [2.39, 9.324, 24.65], [6.116, 0.792, 18.95], [8.834, 7.77, 19.065], [7.018, 4.191, 20.621], [4.973, 9.459, 19.09], [7.807, 4.194, 16.816], [0.986, 9.418, 20.588], [6.233, 9.458, 20.758], [7.412, 0.681, 20.566], [2.345, 4.07, 22.686], [2.395, 5.823, 24.64], [2.392, 2.326, 24.648], [9.011, 5.816, 23.173], [8.086, 3.89, 18.961], [3.75, 7.722, 18.996], [3.17, 5.758, 20.958], [9.007, 9.319, 23.177], [6.343, 0.563, 24.277], [1.976, -0.014, 16.25], [5.201, 5.816, 24.696], [3.762, 5.819, 23.168], [6.282, 7.938, 18.77], [-0.377, 4.067, 22.888], [0.459, 4.463, 19.949], [6.513, 2.683, 16.433], [1.099, 4.07, 24.274], [3.757, 9.32, 23.175], [5.196, 9.316, 24.703], [2.344, 0.577, 22.693], [5.613, 0.966, 16.105], [4.542, 0.799, 14.576], [9.892, 1.541, 13.744], [9.999, 10.023, 15.726], [1.188, 2.833, 16.75], [9.071, 1.005, 15.34], [0.996, 0.71, 18.707], [5.233, 9.926, 17.025], [2.302, 1.385, 17.314], [4.161, 6.215, 16.776], [3.209, 6.426, 15.287], [9.143, 2.319, 16.676], [10.026, 2.497, 19.061], [10.084, 9.278, 19.306], [9.813, 4.854, 17.591], [0.401, 4.01, 13.996], [0.378, 8.659, 17.676], [10.286, 7.695, 14.574], [7.33, 0.431, 15.212], [8.896, 4.945, 15.243], [4.361, 6.48, 13.768], [2.644, 4.605, 14.849], [4.156, 1.942, 17.066], [1.327, 6.382, 16.195], [0.844, 8.511, 15.814], [0.781, 7.105, 19.711], [8.999, 6.34, 13.104]]}, "run_times": ["melt and quench of 2 cells with the learned potential PET-MAD, 64 runs (171 atoms): 2,318 to 5,538 s each on 4 vCPUs (AMD EPYC, Intel Xeon).", "r²SCAN relaxation, 128 runs (171 atoms): 137 to 704 s each on 16 vCPUs (AMD EPYC, Intel Xeon).", "HSE06 single point, 4 runs (171 atoms): 494 to 1,164 s each on 16 vCPUs (AMD EPYC, Intel Xeon)."]}